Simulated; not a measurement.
{"formula": "TiAgAl6", "space_group": "P-6m2", "property": "electric field gradients and quadrupole couplings", "method": {"name": "r²SCAN", "program": "dft", "known_error": "In our tests on 74 crystals, 83 quadrupole couplings of various elements lay typically 10% from the measured ones, and within 25% four times in five, though small ones can be far off."}, "notes": ["The gradients are for atoms at rest. Vzz is the tensor's principal value of largest size. A coupling is the size of eQVzz/h, for the isotope's tabulated quadrupole moment Q (Stone, IAEA, INDC(NDS)-0833, 2021). A site's number counts its element's sites in the structure's order."], "caution": "Some of these results are doubtful; see the notes after them.", "values": {"sites": {"Ti": {"Vzz_1e21_V_per_m2": -0.59, "asymmetry": 0.0, "isotope": "49Ti", "quadrupole_coupling_size_MHz": 3.54, "highest_NQR_line_MHz": 0.758}, "Ag": {"Vzz_1e21_V_per_m2": 0.42, "asymmetry": 0.0}, "Al1": {"Vzz_1e21_V_per_m2": -2.98, "asymmetry": 0.76, "Vzz_axis": "at right angles to c (towards a neighbouring Ti)", "isotope": "27Al", "quadrupole_coupling_size_MHz": 10.5, "highest_NQR_line_MHz": 2.9}, "Al2": {"Vzz_1e21_V_per_m2": 1.63, "asymmetry": 0.6, "Vzz_axis": "at right angles to c (towards a neighbouring Ag)", "isotope": "27Al", "quadrupole_coupling_size_MHz": 5.78, "highest_NQR_line_MHz": 1.63}}}, "structure": {"cell": {"a": 5.54, "c": 4.894}, "sites": [["Ti", "1a", 0, 0, 0], ["Ag", "1d", "1/3", "2/3", 0.5], ["Al", "3j", 0.5007, 0.4993, 0], ["Al", "3k", 0.837, 0.163, 0.5]], "relaxed_in": "r²SCAN", "starting_structure": "a calculated one from the Open Quantum Materials Database"}, "ground_state": {"method": "r²SCAN", "program": "dft", "energy_above_hull_meV_per_atom": 114, "magnetic_order": "none"}, "notes_on_the_results": {"notes": ["By Löwdin's projections, Al1's p orbital along the axis of Vzz holds 0.84 electrons, and the two across it 0.68 each on average; Al2's p orbital along the axis of Vzz holds 0.73 electrons, and the two across it 0.76 each on average. These counts move charge from anions to cations, so they compare only between sites with like neighbours, and to about 0.03 electron. In our tests an imbalance of under 0.2 electron followed the gradient poorly.", "At Ti and Ag, a coarser mesh of k-points may change the gradient by up to a quarter, or by 0.04 × 10²¹ V/m² where it is small."]}, "run_times": {"this_property": ["r²SCAN single point with electric field gradients (8 atoms, 3,825 k-points): 7 s on 16 vCPUs (AMD EPYC).", "r²SCAN single point with electric field gradients (8 atoms, 1,872 k-points): 13 s on 4 vCPUs (AMD EPYC).", "r²SCAN single point (8 atoms, 810 k-points): 10 s on 4 vCPUs (AMD EPYC).", "Together these used 3.4 vCPU-minutes."]}}